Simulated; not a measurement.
{"formula": "DyPt2Ge2", "space_group": "I4/mmm", "property": "Bader charges", "method": {"name": "r²SCAN, with Bader's analysis of the density", "program": "our DFT code", "known_error": "In our tests on ten compounds of lanthanides with 4f in the core, our DFT code's charge on the lanthanide was 0.03 to 0.08 e higher than VASP's, and no other element's differed by more."}, "notes": ["A Bader charge is not an oxidation state: in a salt it's usually smaller, and in an alloy it also counts how the atoms share the space.", "Our own script averages the atoms' charges, and gives any maximum of the density on a bond between two like atoms of a non-metal or metalloid to those atoms.", "Electrons between the atoms, as in an electride, count as an atom's unless the density has a maximum there.", "The values leave out spin–orbit coupling.", "The remaining notes are on the crystal's structure and ground state.", "A real form can lie above another if it is made at high pressure or temperature. DFT can also misrank two forms, as r²SCAN puts rutile above anatase, and hcp Co above bcc.", "Dy is calculated as trivalent, with its 4f electrons held in the core, so their moment and levels are left out. Its PAW file is pslibrary's, regenerated with an added f projector that was set by agreement with VASP.", "The ground state's values with spin–orbit coupling are our DFT code's without it, plus the changes that VASP finds in r²SCAN, since our DFT code can't add it with our PAW files that hold 4f electrons in the core."], "structure": {"cell": {"a": 4.33, "c": 9.825}, "sites": [["Dy", "2a", 0, 0, 0], ["Pt", "4d", 0, 0.5, 0.25], ["Ge", "4e", 0, 0, 0.3766]], "relaxed_in": "r²SCAN", "starting_structure": "a calculated one from the Materials Project"}, "values": {"mean_charges_e": {"Dy": 1.75, "Pt": -1.0, "Ge": 0.12}, "mean_basin_volumes_Å3": {"Dy": 16.9, "Pt": 21.6, "Ge": 15.9}}, "ground_state": {"method": "r²SCAN", "program": "our DFT code", "energy_above_hull_meV_per_atom": 89, "magnetic_order_without_4f_moments": "none"}, "notes_on_the_results": {"notes": ["The remaining notes are on the crystal's structure and ground state.", "The crystal lies 89 meV per atom above another structure of this formula, one built by analogy with a form of LaPt₂Ge₂, in space group P2_1/c."]}, "run_times": {"this_property": ["Our DFT code, r²SCAN single point with Bader charges (5 atoms, 972 k-points): 19 s on 4 vCPUs (AMD EPYC)."]}}